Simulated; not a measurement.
{"formula": "YGe2", "space_group": "Cmcm", "property": "electric field gradients and quadrupole couplings", "method": {"name": "r²SCAN", "program": "dft", "known_error": "In our tests on 74 crystals, 83 quadrupole couplings of various elements lay typically 10% from the measured ones, and within 25% four times in five, though small ones can be far off."}, "notes": ["The gradients are for atoms at rest. Vzz is the tensor's principal value of largest size. A coupling is the size of eQVzz/h, for the isotope's tabulated quadrupole moment Q (Stone, IAEA, INDC(NDS)-0833, 2021). A site's number counts its element's sites in the structure's order."], "caution": "Some of these results are doubtful; see the notes after them.", "structure": {"cell": {"a": 3.992, "b": 16.644, "c": 3.881}, "sites": [["Y", "4c", 0, 0.1068, 0.25], ["Ge", "4c", 0, 0.4526, 0.25], ["Ge", "4c", 0, 0.7455, 0.25]], "relaxed_in": "r²SCAN", "starting_structure": "a guess, made by putting other elements into another crystal's structure, and relaxing or resizing it with learned potentials"}, "values": {"sites": {"Y": {"Vzz_1e21_V_per_m2": -1.95, "asymmetry": 0.47}, "Ge1": {"Vzz_1e21_V_per_m2": -8.48, "asymmetry": 0.62, "Vzz_axis": "along a", "isotope": "73Ge", "quadrupole_coupling_size_MHz": 40.2, "highest_NQR_line_MHz": 6.49}, "Ge2": {"Vzz_1e21_V_per_m2": -17.1, "asymmetry": 0.09, "Vzz_axis": "along b", "isotope": "73Ge", "quadrupole_coupling_size_MHz": 81.2, "highest_NQR_line_MHz": 13.5}}}, "ground_state": {"method": "r²SCAN", "program": "dft", "energy_above_hull_meV_per_atom": 33, "magnetic_order": "none"}, "notes_on_the_results": {"notes": ["By Löwdin's projections, Ge1's p orbital along the axis of Vzz holds 1.12 electrons, and the two across it 0.90 each on average; Ge2's p orbital along the axis of Vzz holds 1.15 electrons, and the two across it 0.79 each on average. These counts move charge from anions to cations, so they compare only between sites with like neighbours, and to about 0.03 electron. In our tests such counts followed large changes of a gradient, but not always those of about 10%.", "At Y, a coarser mesh of k-points may change the gradient by up to a quarter, or by 0.04 × 10²¹ V/m² where it is small."]}, "run_times": {"this_property": ["r²SCAN single point with electric field gradients (6 atoms, 3,264 k-points): 22 s on 16 vCPUs (AMD EPYC).", "r²SCAN single point with electric field gradients (6 atoms, 1,408 k-points): 33 s on 4 vCPUs (AMD EPYC).", "r²SCAN single point (6 atoms, 720 k-points): 22 s on 4 vCPUs (AMD EPYC).", "Together these used 9.5 vCPU-minutes."]}}